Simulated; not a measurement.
{"formula": "TlTiHF6", "space_group": "P1", "property": "orbital make-up of the electronic states", "method": {"name": "r²SCAN, with Löwdin's projections of the states", "program": "our DFT code", "known_error": "In our tests on 61 crystals, our DFT code and VASP agreed within 0.05 eV on a centre and 1 point on a share nine times in ten, but another choice of orbitals often changes a share by 10 to 60% of itself, and typically moves a centre by 0.1 eV, or by 0.3 for an early metal's d and 0.7 for a metal's p."}, "notes": ["Our DFT code projects the states on free atoms' orbitals, made orthogonal by Löwdin's method, and our own script averages over energy, so counts and shares are approximate.", "A shell's centre is the mean energy of the middle 80% of its filled states, over all its element's atoms, and its marks are the means around their 10% and 90% points. Its count includes its share of the bonds, so a formally empty shell has one too.", "What a shell has below the lowest energy that is counted, as in the 2s bands of N, O and F, is left out, so its count can be short.", "Energies are from the valence-band top, and states are counted down to −12 eV, or −17 for Tl 6s. A shell may have gaps between its marks, so its centre is a mean and needn't be a level. Weight in a distant band can pull a mark far out, and the centre too.", "The shares of the highest filled and the lowest empty state are means over any states that are degenerate with them. Those within 0.3 eV can differ, since a flatter band nearby can outweigh that state.", "The rest of the states lies in shells that aren't named, such as most elements' outer s, or in no orbital, as between the atoms. Most metals' empty p shells aren't projected on, so their neighbours' counts and shares take in part of that weight.", "These states are calculated without spin–orbit coupling, which would split Tl 6p.", "The remaining notes are on the crystal's structure and ground state.", "The gap of a halide in r²SCAN is typically 25 to 35% too narrow, by our tests."], "caution": "The crystal's structure or ground state is in some doubt; see the notes after the results.", "structure": {"cell": {"a": 4.78, "b": 5.391, "c": 5.338, "alpha": 101.14, "beta": 95.48, "gamma": 97.44}, "sites": [["Tl", "1a", 0, 0, 0], ["Ti", "1a", 0.505, 0.4465, 0.5616], ["H", "1a", 0.0216, 0.6075, 0.3713], ["F", "1a", -0.186, 0.6832, 0.46], ["F", "1a", 0.212, 0.2247, 0.6148], ["F", "1a", 0.2043, 0.5432, 0.2932], ["F", "1a", 0.5753, 0.2224, 0.2785], ["F", "1a", 0.4205, 0.7382, 0.7602], ["F", "1a", 0.7511, 0.3871, 0.8086]], "relaxed_in": "r²SCAN", "starting_structure": "a calculated one from the Alexandria database"}, "values": {"filled_shells": {"Tl 6s": {"electrons_per_atom": 1.9, "centre_eV": -1.03, "lower_mark_eV": -4.2, "upper_mark_eV": -0.2}, "Tl 6p": {"electrons_per_atom": 0.3, "centre_eV": -3.26, "lower_mark_eV": -4.3, "upper_mark_eV": -1.8}, "Ti 3d": {"electrons_per_atom": 1.8, "centre_eV": -3.87, "lower_mark_eV": -4.6, "upper_mark_eV": -2.8}, "H 1s": {"electrons_per_atom": 0.3, "centre_eV": -7.09, "lower_mark_eV": -7.2, "upper_mark_eV": -6.3}, "F 2p": {"electrons_per_atom": 5.5, "centre_eV": -2.92, "lower_mark_eV": -4.7, "upper_mark_eV": -1.8}}, "shares_within_0.3_eV_of_the_valence_band_top_percent": {"Tl 6s": 68, "F 2p": 28, "Ti 3d": 2, "Tl 6p": 1, "the rest": 1}, "shares_within_0.3_eV_of_the_conduction_band_bottom_percent": {"Ti 3d": 82, "F 2p": 15, "Tl 6p": 1, "the rest": 2}, "shares_of_the_highest_filled_state_percent": {"Tl 6s": 70, "F 2p": 28, "the rest": 1}, "shares_of_the_lowest_empty_state_percent": {"Ti 3d": 82, "F 2p": 14, "Tl 6p": 1, "the rest": 3}}, "ground_state": {"method": "r²SCAN", "program": "our DFT code", "energy_above_hull_meV_per_atom": 11, "magnetic_order": "none"}, "notes_on_the_results": {"notes": ["The remaining notes are on the crystal's structure and ground state.", "The crystal's relaxation moved far from the starting structure."]}, "run_times": {"this_property": ["Our DFT code, r²SCAN single point with density of states (9 atoms, 150 k-points, 1,452-point k-mesh for the density of states): 73 s on 16 vCPUs (Intel Xeon)."]}}